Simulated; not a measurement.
{"formula": "C24H44N2O4", "space_group": "P-1", "property": "relaxed structure and formation energy", "method": {"name": "r²SCAN+rVV10", "program": "dft", "known_error": "On molecular and organic crystals with hydrogen in our tests, none with a Hubbard U, it put 14 formation energies 0.1 eV per atom below their measured enthalpies, and made volumes 5% too small, on average. Its competing phases and elements may have used any of our builds. Put on one zero, their energies agreed within 0.13 meV per atom in nine of ten, but about one magnetic run in fifty ended in another state."}, "notes": ["The hull is built from a list of measured and predicted phases of these elements, in the same method. Most of those were relaxed by a learned potential and then loosely by DFT, which in a few left the potential's cell as it was.", "The formation energy leaves out zero-point energy, which matters with so much hydrogen.", "The cohesive energy is relative to free atoms, and not to free molecules.", "An organic compound can lie far above the hull and still keep, since its bonds change only over high barriers.", "The groups are judged by their atoms' distances, and leave out bonds to metals.", "A label such as C1 counts that element's sites, in the structure's order.", "The formation energy is relative to graphite, H₂ molecules, O₂ molecules and N₂ molecules.", "Our list of phases has no other structure of this formula, so none was compared.", "In a crystal of molecules, the gap in r²SCAN+rVV10 was typically 35 to 45% narrower than by G₀W₀ in our tests."], "structure": {"cell": {"a": 5.391, "b": 6.756, "c": 17.218, "alpha": 77.04, "beta": 81.94, "gamma": 75.21}, "sites": [["C", "2i", 0.0462, 0.3076, 0.485], ["C", "2i", 0.1206, 0.6541, 0.2567], ["C", "2i", 0.1341, 0.44, 0.2397], ["C", "2i", 0.1267, 0.2579, 0.6952], ["C", "2i", 0.1278, 0.0437, 0.6812], ["C", "2i", 0.1516, 0.2399, 0.9534], ["C", "2i", 0.184, 0.6067, 0.4747], ["C", "2i", 0.3722, 0.3622, 0.1857], ["C", "2i", 0.3615, 0.9447, 0.6328], ["C", "2i", 0.3843, 0.1469, 0.1699], ["C", "2i", 0.3851, 0.1481, 0.9011], ["C", "2i", 0.3859, 0.9339, 0.8862], ["H", "2i", 0.0267, 0.7406, 0.074], ["H", "2i", 0.0423, 0.9526, 0.3479], ["H", "2i", 0.0391, 0.5541, 0.7885], ["H", "2i", 0.0877, 0.1527, 0.4714], ["H", "2i", 0.1397, 0.7643, 0.2], ["H", "2i", 0.1289, 0.3271, 0.2963], ["H", "2i", 0.1126, 0.934, 0.7382], ["H", "2i", 0.1508, 0.3647, 0.6382], ["H", "2i", 0.137, 0.1391, 0.0123], ["H", "2i", 0.1605, 0.3931, 0.9622], ["H", "2i", 0.2064, 0.1519, 0.1445], ["H", "2i", 0.2062, 0.9423, 0.8611], ["H", "2i", 0.2871, 0.6459, 0.2885], ["H", "2i", 0.2933, 0.2473, 0.7269], ["H", "2i", 0.3314, 0.6942, 0.4532], ["H", "2i", 0.3746, 0.4736, 0.1285], ["H", "2i", 0.3856, 0.0352, 0.227], ["H", "2i", 0.3961, 0.2559, 0.8435], ["H", "2i", 0.3861, 0.8219, 0.9433], ["H", "2i", 0.4385, 0.8631, 0.0717], ["H", "2i", 0.4544, 0.6409, 0.7869], ["H", "2i", 0.4876, 0.3038, 0.4099], ["O", "2i", 0.3491, 0.7593, 0.6223], ["O", "2i", 0.4561, 0.9763, 0.394], ["N", "2i", 0.2284, 0.4144, 0.4601]], "relaxed_in": "r²SCAN+rVV10", "before_relaxation": {"source": "a measured one from the Crystallography Open Database", "space_group": "P-1", "cell": {"a": 5.457, "b": 6.897, "c": 18.039, "alpha": 80.58, "beta": 81.94, "gamma": 75.55}, "sites": [["C", "2i", 0.0412, 0.3113, 0.4854], ["C", "2i", 0.1049, 0.6306, 0.2588], ["C", "2i", 0.12, 0.4198, 0.2408], ["C", "2i", 0.1366, 0.2804, 0.6932], ["C", "2i", 0.1379, 0.0692, 0.6788], ["C", "2i", 0.1549, 0.2475, 0.9526], ["C", "2i", 0.1826, 0.599, 0.4747], ["C", "2i", 0.3565, 0.3396, 0.189], ["C", "2i", 0.3682, 0.9678, 0.6313], ["C", "2i", 0.3737, 0.1282, 0.171], ["C", "2i", 0.386, 0.1622, 0.9003], ["C", "2i", 0.3956, 0.9522, 0.8827], ["H", "2i", 0.0002, 0.7429, 0.0707], ["H", "2i", 0.0149, 0.9233, 0.3463], ["H", "2i", 0.0328, 0.5779, 0.7834], ["H", "2i", 0.0649, 0.1761, 0.4758], ["H", "2i", 0.1174, 0.7219, 0.2106], ["H", "2i", 0.1186, 0.3261, 0.2886], ["H", "2i", 0.1237, 0.9832, 0.7281], ["H", "2i", 0.1491, 0.3687, 0.6444], ["H", "2i", 0.1532, 0.1583, 0.0008], ["H", "2i", 0.1624, 0.3822, 0.9615], ["H", "2i", 0.2179, 0.1289, 0.1486], ["H", "2i", 0.2391, 0.9557, 0.8601], ["H", "2i", 0.2532, 0.626, 0.2855], ["H", "2i", 0.2865, 0.275, 0.7194], ["H", "2i", 0.3088, 0.6737, 0.4574], ["H", "2i", 0.3573, 0.4331, 0.1411], ["H", "2i", 0.3781, 0.0343, 0.2189], ["H", "2i", 0.3875, 0.2551, 0.8522], ["H", "2i", 0.3982, 0.8582, 0.9305], ["H", "2i", 0.4587, 0.8424, 0.0764], ["H", "2i", 0.4908, 0.6618, 0.7869], ["H", "2i", 0.492, 0.273, 0.4098], ["O", "2i", 0.353, 0.7864, 0.6199], ["O", "2i", 0.4508, 0.9615, 0.3933], ["N", "2i", 0.2241, 0.4094, 0.4602]]}}, "values": {"formation_energy_eV_per_atom": -0.258, "energy_above_hull_meV_per_atom": 87, "cohesive_energy_eV_per_atom": 4.43, "band_gap_eV": 3.44, "gap_is_direct": false, "least_direct_gap_eV": 3.48, "density_g_per_cm3": 1.2, "volume_Å3_per_atom": 7.95, "magnetic_order": "none", "covalent_groups_of_non_metals_per_formula_unit": {"C4H4N2": 1, "C10H20O2": 2}, "dimensions_of_bonding": 0, "is_polar": false, "nearest_neighbours_Å": {"H–O": 1.02, "C–H": 1.08, "C–O": 1.22, "C–N": 1.33}, "neighbours": {"C1 and C7": "1 H at 1.08 to 1.09 Å, 1 N at 1.33 Å and 1 C at 1.39 Å (N–C–C 121°)", "C2, C3, C4, C5, C8, C10, C11 and C12": "2 H at 1.09 to 1.10 Å (104 to 106° apart) and 2 C at 1.50 to 1.53 Å (C–C–C 111 to 115°)", "C6": "3 H at 1.09 Å and 1 C at 1.52 Å", "C9": "2 O at 1.22 and 1.32 Å (123° apart) and 1 C at 1.50 Å", "H1, H2, H3, H4, H5, H6, H7, H8, H9, H10, H11, H12, H13, H14, H15, H16, H17, H18, H19, H20 and H21": "1 C at 1.08 to 1.10 Å", "H22": "1 O at 1.02 Å, facing 1 N at 1.64 Å (O–H···N 178°)", "O1": "1 H at 1.02 Å and 1 C at 1.32 Å", "O2": "1 C at 1.22 Å", "N": "2 C at 1.33 Å (118° apart)"}, "lowest_mixture_of_other_formulas": [{"formula": "CH4", "space_group": "I-43m", "share_of_atoms": 0.507, "formation_energy_eV_per_atom": -0.258, "structure_is_from": "the Materials Project"}, {"formula": "C", "share_of_atoms": 0.223}, {"formula": "NH3·H2O", "space_group": "Pbca", "share_of_atoms": 0.189, "formation_energy_eV_per_atom": -0.675}, {"formula": "H2O", "space_group": "R-3", "share_of_atoms": 0.081, "formation_energy_eV_per_atom": -1.067, "structure_is_from": "the Materials Project"}], "energy_above_that_mixture_meV_per_atom": 87}, "measured": ["Measured at 180 K: a = 5.457 Å, b = 6.897 Å, c = 18.039 Å, α = 80.58°, β = 81.94° and γ = 75.55° (Chemical communications (Cambridge, England), 2003; COD 7103929). The relaxed volume is 8.8% smaller. In the measured cell, the relaxed fractional coordinates put every atom but H within 0.20 Å of its measured place, and every H within 0.38 Å. A measured place of H is often rough, above all where it was found with X-rays, which hardly see H and put it too near the atom that it is bonded to."], "notes_on_the_results": {"notes": ["DFT reaches this structure both by itself and after a learned potential has taken the relaxation's first steps. No distortion of lower symmetry was looked for, except any that an order of spins or orbitals brings, so the crystal may be unstable against one.", "Its volume ends 9% smaller than in the measured structure from which it began. The calculation leaves out thermal and zero-point expansion.", "The strongest bonds, judged by their lengths, form separate C₁₀H₂₀O₂ and C₄H₄N₂ groups, and the shortest contact between those is H–N at 1.64 Å. Between atoms other than H it is O–N at 2.66 Å.", "No moments survive from a start with parallel spins.", "The band gap is indirect, from the zone-boundary point k = (0.5, 0, 0.5) to the zone-boundary point k = (0, 0.5, 0.5). The least direct gap lies at a point near k = (0, 0.17, −0.08). Here k is in the reciprocal axes of the conventional cell."]}, "run_times": {"relaxation_and_ground_state": ["The learned potential PET-MAD, first guess at the structure, which DFT may not use (74 atoms): 34 s on 4 vCPUs (Intel Xeon).", "r²SCAN+rVV10 single point, 2 runs (74 atoms, spin-polarised): 15 s (16 k-points) and 15 s (18 k-points) on 16 vCPUs (AMD EPYC).", "r²SCAN+rVV10 relaxation, 5 runs (74 atoms): from 8 s (12 k-points, 2 steps) to 26 s (70 k-points, 2 steps) on 16 vCPUs (AMD EPYC), summing to 90 s.", "r²SCAN+rVV10 single point with band energies, 2 runs (74 atoms, 18 k-points): 12 s (bands at 44 k-points) and 17 s (bands at 67 k-points) on 16 vCPUs (AMD EPYC).", "Together these used 42 vCPU-minutes."]}}